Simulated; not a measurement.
{"formula": "Rb2TlPaI8", "space_group": "P-1", "property": "relaxed structure and formation energy", "method": {"name": "r²SCAN+rVV10", "program": "dft", "known_error": "On compounds of Pa to Cm in our tests, with or without rVV10, it missed over 50 measured formation enthalpies by 0.07 to 0.08 eV per atom and 147 volumes by 2.2% on average. Its competing phases and elements may have used any of our builds. Put on one zero, their energies agreed within 0.13 meV per atom in nine of ten, but about one magnetic run in fifty ended in another state."}, "notes": ["The values with spin–orbit coupling rest on a further run, with no atom moved. All the others leave it out. With Pa to Cm we haven't tested the coupling's effect on the formation energy against measurement, and it can differ much between functionals and between programs.", "The hull is built from a list of measured and predicted phases of these elements, in the same method. Most of those were relaxed by a learned potential and then loosely by DFT, which in a few left the potential's cell as it was.", "In our tests the cohesive energies of Th to Cm missed by up to 1 eV per atom.", "Without spin–orbit coupling, which lowers free atoms of Tl, Pb, Bi and Po, the cohesive energy is too high.", "A label such as I1 counts that element's sites, in the structure's order.", "Our list of phases has no other structure of this formula, so none was compared.", "Few compounds of Pa have been made, so a missing competing phase is likelier than usual.", "Protactinium has no stable isotope, so this crystal is radioactive.", "Where empty 5f levels set the gap, that in r²SCAN+rVV10 can be far narrower than a hybrid functional's, and we haven't tested it against measurement.", "With spin–orbit coupling a gap in r²SCAN+rVV10 is usually too narrow, so it needn't be nearer the real one than the gap without."], "caution": "Some of these results are doubtful; see the notes after them.", "values": {"formation_energy_eV_per_atom": -1.19, "energy_above_hull_meV_per_atom": 27, "cohesive_energy_eV_per_atom": 3.07, "band_gap_eV": 0.88, "gap_is_direct": true, "least_direct_gap_eV": 0.88, "density_g_per_cm3": 4.94, "volume_Å3_per_atom": 45.38, "magnetic_order": "none", "formation_energy_with_spin_orbit_eV_per_atom": -1.178, "band_gap_with_spin_orbit_eV": 0.68, "least_direct_gap_with_spin_orbit_eV": 0.7, "dimensions_of_bonding": 3, "is_polar": false, "nearest_neighbours_Å": {"Pa–I": 2.93, "Tl–I": 3.33, "Rb–I": 3.5}, "neighbours": {"Rb": "7 I at 3.50 to 3.77 Å", "Tl": "6 I (2 at 3.33, 2 at 3.69 and 2 at 3.74 Å) [2 more I at 4.49 Å]", "Pa": "6 I (2 at 2.93, 2 at 2.94 and 2 at 2.98 Å) [PaI₆ octahedron]", "I1 and I3": "1 Pa at 2.94 to 2.98 Å, 1 Rb at 3.71 to 3.74 Å and 1 Tl at 3.69 to 3.74 Å", "I2": "1 Tl at 3.33 Å and 3 Rb (1 at 3.50, 1 at 3.61 and 1 at 3.66 Å)", "I4": "1 Pa at 2.93 Å and 2 Rb at 3.71 and 3.77 Å"}, "lowest_mixture_of_other_formulas": [{"formula": "RbPaI6", "space_group": "C2/m", "share_of_atoms": 0.667, "formation_energy_eV_per_atom": -1.217, "structure_is_from": "Alexandria"}, {"formula": "RbI", "space_group": "Fm-3m", "share_of_atoms": 0.167, "formation_energy_eV_per_atom": -1.71, "structure_is_from": "the Materials Project"}, {"formula": "TlI", "space_group": "Cmcm", "share_of_atoms": 0.167, "formation_energy_eV_per_atom": -0.724, "structure_is_from": "the Materials Project"}], "energy_above_that_mixture_meV_per_atom": 27}, "structure": {"cell": {"a": 7.138, "b": 8.364, "c": 10.164, "alpha": 95.32, "beta": 112.12, "gamma": 100.26}, "sites": [["Rb", "2i", 0.1746, 0.5549, 0.8113], ["Tl", "1a", 0, 0, 0], ["Pa", "1b", 0, 0, 0.5], ["I", "2i", 0.2199, 0.8466, 0.3483], ["I", "2i", 0.2837, 0.3855, 0.1271], ["I", "2i", 0.3216, 0.9972, 0.789], ["I", "2i", 0.2323, 0.3274, 0.5028]], "relaxed_in": "r²SCAN+rVV10", "before_relaxation": {"source": "a calculated one from the Alexandria database", "space_group": "P-1", "cell": {"a": 7.035, "b": 9.346, "c": 10.194, "alpha": 99.04, "beta": 99.04, "gamma": 98.58}, "sites": [["Rb", "2i", 0.2079, 0.5295, 0.8155], ["Tl", "1a", 0, 0, 0], ["Pa", "1b", 0, 0, 0.5], ["I", "2i", 0.1835, 0.8397, 0.2942], ["I", "2i", 0.2506, 0.3532, 0.1045], ["I", "2i", 0.2663, 0.9191, 0.7227], ["I", "2i", 0.2832, 0.2682, 0.5093]]}}, "notes_on_the_results": {"notes": ["DFT reaches this structure both by itself and after a learned potential has taken the relaxation's first steps. No distortion of lower symmetry was looked for, except any that an order of spins or orbitals brings, so the crystal may be unstable against one.", "The crystal's relaxation moved far from the starting structure.", "Through its 6 I, Tl shares edges with 2 Pa. Through its 6 I, Pa shares edges with 2 Tl. That count leaves out Rb.", "The formation energy is relative to bcc Rb, hcp Tl, tetragonal Pa and solid I₂.", "No moments survive from a start with parallel spins.", "The band gap is direct, at a point near k = (−0.44, 0.17, 0.28). The conduction bands are as low at the zone-boundary point k = (0.5, 0, 0), to within 0.01 eV. Here k is in the reciprocal axes of the conventional cell.", "Spin–orbit coupling changes the gap by at most a third, and on average narrows the direct gaps by under a third of the least one, so the bands are taken not to be inverted by it."]}, "run_times": {"relaxation_and_ground_state": ["The learned potential PET-MAD, first guess at the structure, which DFT may not use (12 atoms): 11 s on 4 vCPUs (AMD EPYC).", "r²SCAN+rVV10 single point, 4 runs (12 atoms): from 11 s (16 k-points, spin-polarised) to 28 s (96 k-points) on 16 vCPUs (Intel Xeon), summing to 75 s.", "r²SCAN+rVV10 single point (12 atoms, 24 k-points): 27 s on 4 vCPUs (Intel Xeon).", "r²SCAN+rVV10 relaxation, 5 runs (12 atoms): from 9 s (18 k-points, 2 steps) to 29 s (90 k-points, 2 steps) on 16 vCPUs, summing to 1.8 min.", "r²SCAN+rVV10 single point with band energies, 2 runs (12 atoms, 48 k-points): 26 s (bands at 46 k-points) and 27 s (bands at 155 k-points) on 16 vCPUs (Intel Xeon).", "r²SCAN+rVV10+SOC single point with band energies, 2 runs (12 atoms, 24 k-points): 34 s (bands at 15 k-points) and 41 s (with a search for the band edges over many further k-points) on 16 vCPUs (Intel Xeon).", "Together these used 85 vCPU-minutes."]}}